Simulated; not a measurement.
{"formula": "LiTlTcBr6", "space_group": "P-31c", "property": "effective masses", "method": {"name": "r²SCAN+rVV10 without spin–orbit coupling or phonons, as the bare bands' conductivity masses, averaged over each edge's carriers at 300 K", "program": "The DFT code and BoltzTraP2 26.3.1"}, "notes": ["A carrier's mass is the harmonic mean over directions.", "The distance to the next band is the least at one k-point, among the states within 0.1 eV of the edge.", "The masses are averaged over magnetic domains.", "Spin–orbit coupling on its heavy atoms can change the masses markedly.", "The moments are held in their order, which a real crystal may have lost at 300 K. Another order, even of nearly the same energy, can halve or double a heavy mass.", "The remaining notes are on the crystal's structure and ground state.", "Without a U, the gap in r²SCAN+rVV10 of a compound with moments on an open d shell can be several times too narrow.", "r²SCAN+rVV10 can choose the wrong magnetic order, or give one to a crystal that really has none."], "caution": "Some of these results are doubtful; see the notes after them.", "structure": {"cell": {"a": 6.786, "c": 13.854}, "sites": [["Li", "2c", "1/3", "2/3", 0.25], ["Tl", "2b", 0, 0, 0], ["Tc", "2d", "2/3", "1/3", 0.25], ["Br", "12i", 0.0189, 0.3791, 0.644]], "relaxed_in": "r²SCAN+rVV10", "starting_structure": "a calculated one from the Alexandria database"}, "values": {"electron_mass_mₑ": 5.3, "electron_masses_by_direction_mₑ": {"in the ab plane": 4.8, "along c": 6.7}, "electron_density_of_states_mass_mₑ": 6.1, "effective_density_of_conduction_states_at_300_K_per_cm3": 3.8e+20, "distance_to_the_next_conduction_band_of_its_spin_eV": 0.0, "hole_mass_mₑ": 0.67, "hole_masses_by_direction_mₑ": {"in the ab plane": 0.75, "along c": 0.55}, "hole_density_of_states_mass_mₑ": 0.61, "effective_density_of_valence_states_at_300_K_per_cm3": 1.2e+19, "distance_to_the_next_valence_band_of_its_spin_eV": 0.14}, "ground_state": {"method": "r²SCAN+rVV10", "program": "dft", "energy_above_hull_meV_per_atom": 60, "magnetic_order": "antiferromagnetic"}, "notes_on_the_results": {"notes": ["The magnetic cell is twice as large as the crystal's primitive cell. That folds the bands, so the next band can be the same one, brought from another wavevector."], "on_the_method": {"known_error": "We have no test on magnets or on bands as narrow as its electrons', whose masses depend strongly on the functional, and whose real carriers often hop as small polarons."}}, "run_times": {"this_property": ["r²SCAN+rVV10 single point with band energies, 8 runs (36 atoms, 54 k-points, spin-polarised): from 42 s (bands at 20 k-points) to 14 min (bands at 160 k-points) on 16 vCPUs, summing to 31 min.", "BoltzTraP2, band interpolation and Boltzmann transport (36 atoms, 22 bands, 359 irreducible k-points): 13 s on 4 vCPUs (AMD EPYC).", "Together these used 8.3 vCPU-hours."]}}